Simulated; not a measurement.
{"formula": "KAlTiO4", "space_group": "P31c", "property": "effective masses", "method": {"name": "r²SCAN without spin–orbit coupling or phonons, as the bare bands' conductivity masses, averaged over each edge's carriers at 300 K", "program": "The DFT code and BoltzTraP2 26.3.1", "known_error": "We have no test on bands as narrow as its holes', whose masses depend strongly on the functional, and whose real carriers often hop as small polarons, while in our tests the electrons' masses of 12 semiconductors were 8% off HSE06's."}, "notes": ["A carrier's mass is the harmonic mean over directions.", "The distance to the next band is the least at one k-point, among the states within 0.1 eV of the edge.", "A density-of-states mass gives the effective density of states at 300 K, and can lie under the conductivity mass where a band isn't parabolic.", "The remaining notes are on the crystal's structure and ground state.", "In a wide-gap oxide of Ti, V, Nb, Ta, Mo or W, the gap in r²SCAN is typically 0 to 15% below the measured edge of absorption, by our tests."], "values": {"electron_mass_mₑ": 0.98, "electron_masses_by_direction_mₑ": {"in the ab plane": 1.2, "along c": 0.76}, "electron_density_of_states_mass_mₑ": 0.87, "effective_density_of_conduction_states_at_300_K_per_cm3": 2e+19, "conduction_bottom_at": "Γ", "distance_to_the_next_conduction_band_eV": 0.16, "hole_mass_mₑ": 3.0, "hole_masses_by_direction_mₑ": {"in the ab plane": 8.2, "along c": 1.3}, "hole_density_of_states_mass_mₑ": 6.6, "effective_density_of_valence_states_at_300_K_per_cm3": 4.2e+20, "valence_top_at": "Γ", "distance_to_the_next_valence_band_eV": 0.0}, "structure": {"cell": {"a": 5.357, "c": 9.22}, "sites": [["K", "2a", 0, 0, 0], ["Al", "2b", "1/3", "2/3", 0.1813], ["Ti", "2b", "1/3", "2/3", 0.7968], ["O", "2b", "1/3", "2/3", 0.9918], ["O", "6c", 0.0062, 0.371, 0.2376]], "relaxed_in": "r²SCAN", "starting_structure": "a calculated one, made by putting other elements into a structure from the Materials Project or the Crystallography Open Database and relaxing it with the learned potential PET-OMat"}, "ground_state": {"method": "r²SCAN", "program": "dft", "energy_above_hull_meV_per_atom": 16, "magnetic_order": "none"}, "notes_on_the_results": {"notes": ["Two bands meet at the valence top, to within 5 meV."]}, "run_times": {"this_property": ["r²SCAN single point with band energies (14 atoms, 48 k-points, bands at 40 k-points): 15 s on 4 vCPUs (Intel Xeon).", "r²SCAN single point with band energies, 4 runs (14 atoms, 48 k-points): from 15 s to 44 s (both of those: bands at 320 k-points) on 16 vCPUs, summing to 2.0 min.", "BoltzTraP2, band interpolation and Boltzmann transport (14 atoms, 9 bands, 417 irreducible k-points): 7 s on 4 vCPUs (AMD EPYC).", "Together these used 34 vCPU-minutes."]}}